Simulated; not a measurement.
{"formula": "CaNi2Zn3", "space_group": "P6/mmm", "property": "relaxed structure and formation energy", "method": {"name": "r²SCAN", "program": "dft", "known_error": "On alloys and other crystals with few anions or none in our tests, it missed measured formation enthalpies by 0.05 eV per atom and volumes by 1.5% on average. Its competing phases and elements may have used any of our builds. Put on one zero, their energies agreed within 0.13 meV per atom in nine of ten, but about one magnetic run in fifty ended in another state."}, "notes": ["A learned potential took the relaxation's first steps, and DFT finished it. No distortion of lower symmetry was looked for, except any that an order of spins or orbitals brings, so the crystal may be unstable against one.", "The hull is built from a list of measured and predicted phases of these elements, in the same method. Most of those were relaxed by a learned potential and then loosely by DFT, which in a few left the potential's cell as it was.", "In our tests the cohesive energies of 22 transition metals missed by 0.4 eV per atom on average, and a compound carries its elements' errors in proportion.", "The states at the Fermi level are averaged over about 0.1 eV.", "A crystal with this formula and space group has been made, but this one began from another, predicted structure, and needn't have the same arrangement of atoms.", "The formation energy is relative to fcc Ca, ferromagnetic fcc Ni and hcp Zn."], "values": {"formation_energy_eV_per_atom": -0.291, "energy_above_hull_meV_per_atom": 19, "cohesive_energy_eV_per_atom": 2.93, "band_gap_eV": 0.0, "states_at_fermi_level_per_eV_per_atom": 0.46, "unenhanced_sommerfeld_coefficient_mJ_per_K2_per_mol_of_atoms": 1.09, "density_g_per_cm3": 6.36, "volume_Å3_per_atom": 15.38, "magnetic_order": "none", "dimensions_of_bonding": 3, "is_polar": false, "nearest_neighbours_Å": {"Ni–Zn": 2.47, "Ca–Ni": 3.01}, "neighbours": {"Ca": "6 Ni at 3.01 Å, 12 Zn at 3.26 Å and 2 Ca at 3.91 Å", "Ni": "6 Zn at 2.47 Å, 3 Ca at 3.01 Å and 3 Ni at 3.01 Å", "Zn": "4 Ni at 2.47 Å, 4 Zn at 2.61 Å and 4 Ca at 3.26 Å [icosahedron]"}, "lowest_mixture_of_other_formulas": [{"formula": "CaZn2", "space_group": "Imma", "share_of_atoms": 0.333, "formation_energy_eV_per_atom": -0.318, "structure_is_from": "the Materials Project"}, {"formula": "NiZn", "space_group": "P4/mmm", "share_of_atoms": 0.333, "formation_energy_eV_per_atom": -0.254, "structure_is_from": "the Materials Project"}, {"formula": "CaNi3Zn2", "space_group": "P6/mmm", "share_of_atoms": 0.333, "formation_energy_eV_per_atom": -0.251, "structure_is_from": "OQMD"}], "energy_above_that_mixture_meV_per_atom": -17}, "structure": {"cell": {"a": 5.219, "c": 3.912}, "sites": [["Ca", "1a", 0, 0, 0], ["Ni", "2c", "1/3", "2/3", 0], ["Zn", "3g", 0.5, 0, 0.5]], "relaxed_in": "r²SCAN", "before_relaxation": {"source": "a calculated one from the Open Quantum Materials Database", "space_group": "P6/mmm", "cell": {"a": 5.26, "c": 3.964}, "sites": [["Ca", "1a", 0, 0, 0], ["Ni", "2c", "1/3", "2/3", 0], ["Zn", "3g", 0.5, 0, 0.5]]}}, "notes_on_the_results": {"notes": ["The crystal lies 19 meV per atom above another structure of this formula, one from the Materials Project in space group P6/mmm too but with its atoms arranged differently. That structure has a formation energy of −0.310 eV per atom and 15.4 Å³ per atom, and is listed with 18 atoms in its primitive cell. On its own mesh of k-points, that structure's gap is zero in r²SCAN.", "No lower state came from starting with parallel or opposed spins."]}, "run_times": {"relaxation_and_ground_state": ["The learned potential PET-OMat, first guess at the structure, which DFT may not use (6 atoms): 8 s on 4 vCPUs (AMD EPYC).", "r²SCAN single point, 13 runs: from 5 s (6 atoms, 441 k-points, light settings) to 25 s (12 atoms, 216 k-points, spin-polarised, light settings) on 4 vCPUs, summing to 2.2 min.", "r²SCAN single point (12 atoms, 240 k-points, spin-polarised, light settings): 8 s on 16 vCPUs (AMD EPYC).", "r²SCAN relaxation (6 atoms, 490 k-points, 6 steps): 13 s on 4 vCPUs (AMD EPYC).", "r²SCAN relaxation (6 atoms, 1,300 k-points, 4 steps): 6 s on 16 vCPUs (Intel Xeon).", "r²SCAN single point with band energies (6 atoms, 640 k-points, bands at 213 k-points): 13 s on 4 vCPUs (Intel Xeon).", "Together these used 15 vCPU-minutes."]}}